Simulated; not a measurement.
{"material": "amorphous Si₄₄C₂₆H₂₄O₆ at 2.116 g/cm³", "nominal_atomic_percent": {"C": 26.0, "H": 24.0, "O": 6.0, "Si": 44.0}, "how_its_cells_were_made": "Learned potentials (NEPs) cooled 6 melts of about 117 atoms (starting temperature 3000 to 3800 K) at 7.3 to 120 K/ps, at the stated density. Of several coolings of each, the amorphous one of lowest energy was annealed by the learned potential PET-MAD. The amorphous ones were 6 from the NEP fitted to PBEsol. VASP, in r²SCAN+rVV10 without spin, then relaxed each glass's atoms at 0 K. Springs hindered gas molecules from forming while it was hot, and O from bonding to C or H. The density is an input. So fast a quench leaves far more dangling bonds than a real film has, and the composition may really crystallise or unmix.", "cells": 6, "density": {"method": "It's an input.", "g_per_cm3": 2.12}, "pressure": {"method": "The static pressure at that density, in r²SCAN+rVV10 by our DFT code.", "known_error": "It was within 1.5 GPa of VASP's in 19 films. It depends on the quench, and isn't a prediction of a deposited film's stress.", "gpa": -2.4}, "thermal_conductivity": {"method": "Calculated by the harmonic theory of Allen and Feldman, in r²SCAN+rVV10 without spin, by our plane-wave PAW DFT code. That relaxed each cell's atoms again at its volume, to 0.003 eV/Å, and found its force constants by perturbation theory, at 500 eV and the k-point (¼, ¼, ¼). They were interpolated to 4×4×4 wavevectors, with the long-ranged forces of the Born charges. Those forces are left out in cells 2, 3 and 5, where the filled and empty levels at that k-point, which may be a defect's, lie within 0.5 eV, and the levels there are smeared by 0.05 eV. A mode's diffusivity sums its couplings to the others by the heat flux, and we gave that sum's delta function a Gaussian's standard deviation of 1.6 to 1.7 meV, which is four spacings of the lower half of the modes. The modes have Bose–Einstein statistics, and the structure is frozen at every temperature. Anharmonicity, the long free paths of sound waves, any electrons' heat and a film's interfaces are left out.", "known_error": "It failed its check, and can read far too low. For 17 films of silicon nitride, silicon and carbon at room temperature, it gave a median 0.7 of the measured value, and 0.4 to 1.0 for eight in ten. It told them apart no better than one constant does. Hydrogenated silicon came out at a third of the measured value, and a bulk diamond-like carbon at under a tenth. Three carbon films read 0.8 to 1.5 at room temperature, and 0.4 to 0.9 at 100 K.", "numerical_tests": "In tests on ten networks' cells, more k-points moved the value at 300 K by 1% or less, and the Born charges' forces by up to 3%. Twice the atoms raised silicon's by 11%. VASP's force constants, with our own sum, agreed within about 1% in one cell.", "cautions": ["Some of these results are doubtful; see the notes after them."], "at_300_k_w_per_m_k": 0.625, "its_standard_error_over_the_cells": 0.02, "by_cell_at_300_k_w_per_m_k": {"1": 0.614, "2": 0.641, "3": 0.587, "4": 0.707, "5": 0.581, "6": 0.621}, "thermal_diffusivity_at_300_k_mm2_per_s": 0.357, "by_temperature_w_per_m_k": {"100 K": 0.292, "150 K": 0.422, "200 K": 0.513, "250 K": 0.578, "300 K": 0.625, "400 K": 0.686, "500 K": 0.721, "600 K": 0.743}, "notes_on_the_results": {"cautions": ["In cells 2, 4, 5 and 6, halving or doubling the Gaussian changes the value at 100 K by 10 to 16%."]}}, "minimum_thermal_conductivity": {"method": "Cahill and Pohl's formula, for comparison, with the speeds of sound from Voigt's averages of VASP's r²SCAN+rVV10 elastic constants. For those a learned potential proposed how the ions follow a strain.", "known_error": "For 17 films, the value at 300 K was a median 0.75 of the measured one, and 0.55 to 1.5 for eight in ten. It told them apart no better than one constant does.", "longitudinal_and_transverse_speeds_km_per_s": [7.11, 4.37], "at_300_k_w_per_m_k": 1.3, "at_high_temperature_w_per_m_k": 1.6}, "thermodynamics": {"method": "Our harmonic sums over the same r²SCAN+rVV10 modes of our DFT code, at constant volume.", "known_error": "They weren't checked against measurements. They leave out anharmonicity, expansion, the glass transition and the configurational entropy.", "heat_capacity_j_per_g_k": {"100 K": 0.231, "150 K": 0.406, "200 K": 0.568, "250 K": 0.709, "300 K": 0.827, "400 K": 1.0, "500 K": 1.11, "600 K": 1.19}, "vibrational_entropy_at_300_k_j_per_k_and_mole_of_atoms": 11.2, "zero_point_energy_mev_per_atom": 124.0}, "vibrations": {"method": "Our sums over the same harmonic r²SCAN+rVV10 modes and Allen–Feldman diffusivities of our DFT code, with the cells pooled. A participation ratio is 1 where all atoms share a mode's energy equally.", "known_error": "They weren't checked against measurements. In four cells of various glasses, VASP's wavenumbers agreed within about 5 cm⁻¹ (root mean square). So small a cell describes the lowest band poorly, and overstates a localised mode's participation ratio.", "columns": ["per cent of the modes", "their mean diffusivity in mm²/s", "per cent of the conductivity at 300 K", "their mean participation ratio at Γ", "per cent of the infrared intensity at Γ, by the Born charges of cells 1, 4 and 6"], "by_wavenumber_per_cm": {"0 to 200": [10.8, 0.73, 38.8, 0.26, 0.6], "200 to 400": [24.4, 0.412, 43.1, 0.34, 2.5], "400 to 600": [16.6, 0.188, 10.4, 0.25, 5.6], "600 to 800": [21.4, 0.117, 5.2, 0.19, 45.3], "800 to 1000": [16.6, 0.104, 2.4, 0.13, 32.0], "1000 to 1200": [2.2, 0.025, 0.0, 0.03, 6.2], "1400 to 1600": [0.1, 0.0, 0.0, 0.01, 0.0], "1600 to 1800": [0.1, 0.0, 0.0, 0.01, 0.2], "1800 to 2000": [0.1, 0.0, 0.0, 0.01, 0.2], "2000 to 2200": [3.7, 0.004, 0.0, 0.01, 4.3], "2200 to 2400": [3.8, 0.004, 0.0, 0.02, 3.1], "2800 to 3000": [0.1, 0.0, 0.0, 0.01, 0.0]}}, "dielectric_response": {"method": "Perturbation theory in r²SCAN+rVV10 by our DFT code, on a shifted 2×2×2 mesh, with the ions' part from the harmonic modes at Γ. One soft mode can dominate that part in a cell, so these are medians over cells 1, 4 and 6.", "known_error": "These weren't checked against measurements, and defect levels in a quenched cell's gap can inflate them. In 16 cells the electronic constant was a median 7% above that of a method in VASP, and the static one 11%.", "electronic_dielectric_constant": 5.86, "static_dielectric_constant": 8.48, "mean_born_charges_e": {"C": -2.4, "H": -0.47, "O": -2.26, "Si": 1.97}}, "run_times": ["r²SCAN+rVV10 relaxation, perturbation theory with a field and Allen–Feldman sums in our DFT code, 3 runs (116 to 118 atoms): 855 to 891 s each on 16 vCPUs (AMD EPYC).", "r²SCAN+rVV10 relaxation, perturbation theory and Allen–Feldman sums in our DFT code, 3 runs (116 atoms): 603 to 705 s each on 16 vCPUs (AMD EPYC)."]}